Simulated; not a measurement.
{"formula": "GdAcO3", "space_group": "Pnma", "property": "orbital make-up of the electronic states", "method": {"name": "r²SCAN, with Löwdin's projections of the states", "program": "our DFT code", "known_error": "In our tests on 61 crystals, our DFT code and VASP agreed within 0.05 eV on a centre and 1 point on a share nine times in ten, but another choice of orbitals often changes a share by 10 to 60% of itself, and typically moves a centre by 0.1 eV, or by 0.3 for an early metal's d and 0.7 for a metal's p."}, "notes": ["Our DFT code projects the states on free atoms' orbitals, made orthogonal by Löwdin's method, and our own script averages over energy, so counts and shares are approximate.", "A shell's centre is the mean energy of the middle 80% of its filled states, over all its element's atoms, and its marks are the means around their 10% and 90% points. Its count includes its share of the bonds, so a formally empty shell has one too.", "What a shell has below the lowest energy that is counted, as in the 2s bands of N, O and F, is left out, so its count can be short.", "r²SCAN puts Gd's filled 4f states about 3 eV too high, and its empty ones too low.", "Energies are from the valence-band top, and states are counted down to −12 eV. A shell may have gaps between its marks, so its centre is a mean and needn't be a level. Weight in a distant band can pull a mark far out, and the centre too.", "The shares of the highest filled and the lowest empty state are means over any states that are degenerate with them. Those within 0.3 eV can differ, since a flatter band nearby can outweigh that state.", "The d shells of Gd and Ac are wide enough to take in part of the neighbours' states, so their weight in the filled states can be too high.", "The f shell of Ac is empty in the free atom, so its count is mixed in from other states, and its weight in the filled states depends much on the projection.", "r²SCAN puts the empty f levels of Ac too low, so their share of the lowest empty states can be too high.", "These states are calculated without spin–orbit coupling, which would split Gd 4f.", "The remaining notes are on the crystal's structure and ground state.", "The gap in r²SCAN is typically 20 to 30% too narrow, by our tests.", "r²SCAN can choose the wrong magnetic order, or give one to a crystal that really has none."], "caution": "Some of these results are doubtful; see the notes after them.", "structure": {"cell": {"a": 6.252, "b": 8.724, "c": 6.063}, "sites": [["Gd", "4a", 0, 0, 0], ["Ac", "4c", 0.0491, 0.25, 0.4851], ["O", "4c", 0.4457, 0.25, 0.622], ["O", "8d", 0.1972, 0.5656, 0.696]], "relaxed_in": "r²SCAN", "starting_structure": "a calculated one from the Open Quantum Materials Database"}, "values": {"filled_shells": {"Gd 5d": {"electrons_per_atom": 1.2, "centre_eV": -1.97, "lower_mark_eV": -2.7, "upper_mark_eV": -0.9}, "Gd 4f": {"electrons_per_atom": 7.1, "centre_eV": -1.72, "lower_mark_eV": -2.2, "upper_mark_eV": -0.8}, "Ac 6d": {"electrons_per_atom": 1.1, "centre_eV": -1.83, "lower_mark_eV": -2.7, "upper_mark_eV": -0.8}, "Ac 5f": {"electrons_per_atom": 0.4, "centre_eV": -1.29, "lower_mark_eV": -2.5, "upper_mark_eV": -0.3}, "O 2p": {"electrons_per_atom": 4.8, "centre_eV": -1.37, "lower_mark_eV": -2.5, "upper_mark_eV": -0.3}}, "shares_within_0.3_eV_of_the_valence_band_top_percent": {"O 2p": 78, "Gd 4f": 14, "Ac 5f": 2, "Ac 6d": 1, "Gd 5d": 1, "the rest": 4}, "shares_within_0.3_eV_of_the_conduction_band_bottom_percent": {"Gd 5d": 7, "Ac 5f": 6, "Ac 6d": 5, "Gd 4f": 5, "O 2p": 3, "the rest": 73}, "shares_of_the_highest_filled_state_percent": {"O 2p": 81, "Gd 4f": 11, "Ac 6d": 2, "Gd 5d": 1, "Ac 5f": 1, "the rest": 5}, "shares_of_the_lowest_empty_state_percent": {"Ac 5f": 5, "Gd 5d": 3, "Ac 6d": 3, "O 2p": 1, "the rest": 87}}, "ground_state": {"method": "r²SCAN", "program": "our DFT code", "energy_above_hull_meV_per_atom": 8, "magnetic_order": "antiferromagnetic", "kind_of_order_is_decided_in_this_method": false}, "notes_on_the_results": {"notes": ["The rest of the states lies in shells that aren't named, such as most elements' outer s, or in no orbital, as between the atoms. At the conduction-band bottom it is so large that the named shells are a poor description. Most metals' empty p shells aren't projected on, so their neighbours' counts and shares take in part of that weight.", "The remaining notes are on the crystal's structure and ground state.", "The magnetic order is undecided, since the lowest states are too close to rank with confidence.", "The gap depends on the order: in r²SCAN and on the same k-points, another state, with a net moment of 3.5 μB per formula unit, has a gap that is 0.26 eV narrower."]}, "run_times": {"this_property": ["Our DFT code, r²SCAN single point with density of states (20 atoms, 48 k-points, 567-point k-mesh for the density of states, spin-polarised): 3.1 min on 16 vCPUs (Intel Xeon)."]}}